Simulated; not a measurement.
{"formula": "K3Nb3O6(BO3)2", "space_group": "P31m", "property": "dielectric response", "method": {"name": "r²SCAN perturbation theory, at 0 K", "program": "dft", "known_error": "In our tests against measurements, in r²SCAN, electronic permittivities under 5, in transition metals' compounds, were typically 10% off (4 crystals), and static ones from 20 to 40 were 16% off (20, mostly measured at room temperature)."}, "notes": ["The indices and the reflectance, at normal incidence, hold well below the gap and above the vibrations, and the polarisability is by Clausius and Mossotti's relation. A single permittivity is a mean over directions, and the single index and the reflectance follow from the mean electronic permittivity. The principal indices are listed lowest first, and the birefringence is their spread.", "Tensors have x along a and y in the plane of a and b, and a Born tensor is that of the atom at its site's listed position, with a row for each direction of the field. An element's sites are numbered in the structure's order.", "The listed frequencies are harmonic, at Γ and transverse, with each degenerate set given once. Stability away from Γ wasn't calculated.", "The static permittivity is for a cell that keeps its shape, so it leaves out any part from a piezoelectric strain.", "The remaining notes are on the crystal's structure and ground state.", "The gap in r²SCAN is typically 20 to 30% too narrow, by our tests."], "values": {"static_permittivity": 23.2, "electronic_permittivity": 4.08, "ionic_permittivity": 19.2, "refractive_index": 2.02, "principal_refractive_indices": [2.004, 2.027, 2.027], "birefringence": 0.023, "reflectance_below_the_gap": 0.114, "electronic_polarisability_Å3_per_formula_unit": 32.1, "static_permittivity_tensor": [[24.9, 0, 0], [0, 24.9, 0], [0, 0, 19.9]], "electronic_permittivity_tensor": [[4.11, 0, 0], [0, 4.11, 0], [0, 0, 4.02]], "born_charges_e": [{"site": "K", "mean": 1.21, "tensor": [[1.47, 0, 0], [0, 0.95, 0], [0, 0, 1.21]]}, {"site": "Nb", "mean": 7.47, "tensor": [[7.89, 0, 0.34], [0, 6.57, 0], [0.12, 0, 7.94]]}, {"site": "B", "mean": 3.09, "tensor": [[4.38, 0.61, 0], [-0.61, 4.38, 0], [0, 0, 0.49]]}, {"site": "O1", "mean": -2.68, "tensor": [[-1.48, 0, -0.05], [0, -5.31, 0], [-0.13, 0, -1.26]]}, {"site": "O2", "mean": -2.86, "tensor": [[-1.33, 0, -0.32], [0, -1.18, 0], [-0.18, 0, -6.08]]}, {"site": "O3", "mean": -2.6, "tensor": [[-4.89, 0.62, -0.15], [1.15, -1.83, 0.05], [-0.1, 0.05, -1.07]]}], "infrared_active_frequencies_cm-1": [83, 102, 115, 129, 134, 137, 160, 190, 198, 200, 215, 234, 241, 255, 285, 297, 302, 323, 406, 414, 426, 570, 585, 625, 636, 696, 765, 1072, 1228, 1325], "permittivity_that_each_adds": [0.18, 0.21, 0.01, 0.25, 0.19, 3.04, 1.4, 0.0, 2.13, 0.07, 0.09, 0.47, 6.67, 0.05, 0.0, 0.96, 0.01, 0.66, 0.01, 0.33, 0.03, 0.07, 1.15, 0.22, 0.01, 0.01, 0.52, 0.0, 0.28, 0.16], "other_optical_frequencies_cm-1": [88, 136, 173, 199, 285, 570, 695, 1058], "highest_polar_longitudinal_frequency_cm-1": 1408}, "structure": {"cell": {"a": 8.802, "c": 3.954}, "sites": [["K", "3c", 0.4039, 0, 0], ["Nb", "3c", 0.7538, 0, 0.4809], ["B", "2b", "1/3", "2/3", 0.5172], ["O", "3c", 0.1796, 0, 0.5126], ["O", "3c", 0.7379, 0, 0.0157], ["O", "6d", 0.1879, 0.6847, 0.5177]], "relaxed_in": "r²SCAN", "starting_structure": "a calculated one from the Materials Project"}, "ground_state": {"method": "r²SCAN", "program": "dft", "energy_above_hull_meV_per_atom": 0, "magnetic_order": "none"}, "notes_on_the_results": {"notes": ["Of the 19.2 that the ions add to the mean permittivity, 6.67 comes from the vibration at 241 cm⁻¹ (kinetic energy 55% O and 38% Nb), 3.04 from that at 137 cm⁻¹ (74% K and 19% O) and 2.13 from that at 198 cm⁻¹ (61% O, 28% Nb and 11% B). The lowest vibration that adds 0.1 or more is at 83 cm⁻¹ (61% Nb and 37% O), and adds 0.18. The polar vibrations' mean frequency, weighted by what each adds and taken over inverse squares, is 196 cm⁻¹.", "The lowest optical vibration's kinetic energy is 61% Nb and 37% O, and the highest one's 65% B and 34% O."]}, "run_times": {"this_property": ["r²SCAN DFPT Γ-point phonons, permittivity and Born charges with their ground state (20 atoms, 63 k-points, further k-points of its own for the field's response): 1.9 min on 16 vCPUs (Intel Xeon)."]}}